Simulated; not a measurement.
{"formula": "V2GaC", "space_group": "P6_3/mmc", "property": "shifts of the vibrations at Γ with pressure", "method": {"name": "harmonic modes at Γ, from force constants by perturbation theory in r²SCAN, in cells with 2% less and more volume, with the shape and atoms relaxed", "program": "The DFT code, with our own scripts for the modes and their slopes", "known_error": "In our only test on a metal, Sb, the slope was nearly twice the measured one, while in 14 insulators without moments, half of 62 measured slopes, all under 10 cm⁻¹ per GPa, were met within 0.4."}, "notes": ["A Grüneisen parameter is −d ln ν/d ln V, and a slope is that times the frequency over the bulk modulus, both at zero pressure and 0 K.", "In our tests, two codes' Grüneisen parameters differed by up to 0.15 for lines above 170 cm⁻¹, and mostly by up to 0.4 for those from 90 to 150, and none under 90 was compared. For a line near 90 cm⁻¹ that pressure softens fast, they were −5.9 and −4.4.", "The k-points can move a metal's low modes far: in our tests a denser mesh raised one by half in one metal, and made a large imaginary one real in another."], "caution": "Some of these results are doubtful; see the notes after them.", "structure": {"cell": {"a": 2.917, "c": 12.777}, "sites": [["V", "4f", "1/3", "2/3", 0.586], ["Ga", "2c", "1/3", "2/3", 0.25], ["C", "2a", 0, 0, 0]], "relaxed_in": "r²SCAN", "starting_structure": "a calculated one from the Materials Project"}, "values": {"highest_mode_slope_cm-1_per_GPa": 3.8, "highest_mode_gruneisen_parameter": 1.02, "least_gruneisen_parameter_of_modes_from_50_cm-1": 1.02, "modes": [{"frequency_cm-1": 100, "symmetry": "E2g", "allowed_in": "Raman", "gruneisen_parameter": 1.9, "slope_cm-1_per_GPa": 1.0, "kinetic_energy_and_motion": "Ga 99%"}, {"frequency_cm-1": 131, "symmetry": "E1u", "allowed_in": "infrared", "gruneisen_parameter": 2.1, "slope_cm-1_per_GPa": 1.5, "kinetic_energy_and_motion": "Ga 62%, V 35%"}, {"frequency_cm-1": 247, "symmetry": "E2g", "allowed_in": "Raman", "gruneisen_parameter": 1.25, "slope_cm-1_per_GPa": 1.6, "kinetic_energy_and_motion": "V 99%"}, {"frequency_cm-1": 260, "symmetry": "E1g", "allowed_in": "Raman", "gruneisen_parameter": 1.12, "slope_cm-1_per_GPa": 1.6, "kinetic_energy_and_motion": "V 100%"}, {"frequency_cm-1": 268, "symmetry": "A2u", "allowed_in": "infrared", "gruneisen_parameter": 2.12, "slope_cm-1_per_GPa": 3.0, "kinetic_energy_and_motion": "Ga 62%, V 34%"}, {"frequency_cm-1": 364, "symmetry": "A1g", "allowed_in": "Raman", "gruneisen_parameter": 1.4, "slope_cm-1_per_GPa": 2.7, "kinetic_energy_and_motion": "V 100%"}, {"frequency_cm-1": 656, "symmetry": "A2u", "allowed_in": "infrared", "gruneisen_parameter": 1.11, "slope_cm-1_per_GPa": 3.9, "kinetic_energy_and_motion": "C 90%; stretches V–C"}, {"frequency_cm-1": 657, "symmetry": "B2u", "allowed_in": "neither Raman nor infrared", "gruneisen_parameter": 1.12, "slope_cm-1_per_GPa": 3.9, "kinetic_energy_and_motion": "C 90%; stretches V–C"}, {"frequency_cm-1": 698, "symmetry": "E2u", "allowed_in": "neither Raman nor infrared", "gruneisen_parameter": 1.02, "slope_cm-1_per_GPa": 3.8, "kinetic_energy_and_motion": "C 90%; stretches V–C"}, {"frequency_cm-1": 699, "symmetry": "E1u", "allowed_in": "infrared", "gruneisen_parameter": 1.02, "slope_cm-1_per_GPa": 3.8, "kinetic_energy_and_motion": "C 90%; stretches V–C"}], "other_modes_as_cm-1_and_gruneisen_parameter": [[110, 1.7], [168, 2.2], [186, 1.53], [363, 1.78]], "bulk_modulus_GPa": 189, "percent_change_of_axes_for_1_percent_of_volume": {"a": 0.35, "c": 0.29}}, "ground_state": {"method": "r²SCAN", "program": "dft", "energy_above_hull_meV_per_atom": 0, "magnetic_order": "none"}, "notes_on_the_results": {"notes": ["If it's really a metal, free electrons largely hide the infrared lines.", "A separate calculation of its harmonic spectrum, by frozen waves, found no imaginary mode at its own wavevectors."]}, "run_times": {"this_property": ["r²SCAN relaxation in a fixed cell, 5 runs (8 atoms, 1,156 k-points): from 6 s (2 steps) to 10 s (3 steps) on 16 vCPUs (AMD EPYC), summing to 41 s.", "r²SCAN DFPT Γ-point phonons with their ground state, 3 runs (8 atoms, 1,156 k-points): 2.8 to 2.9 min each on 16 vCPUs (AMD EPYC), summing to 8.6 min.", "Together these used 2.5 vCPU-hours."]}}